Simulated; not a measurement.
{"formula": "Mg3HgTe4", "space_group": "P-43m", "property": "Pockels effect", "method": {"name": "r²SCAN perturbation theory for χ⁽²⁾, the Raman tensors and the Born charges, and r²SCAN+rVV10 finite displacements for the vibrations at Γ, in a clamped cell at 0 K and at low optical frequency", "program": "The DFT code, with our own scripts for combining those by Veithen, Gonze and Ghosez's formula", "known_error": "In our tests on ten bulk crystals with gaps over 1.5 eV in r²SCAN, a main entry was typically 16% from the measured one and 0.6 to 1.3 times it, but three or four times off against films of AlN and GaN, and other entries were rougher."}, "notes": ["r is in Voigt's notation, with x, y and z along a, b and c. Symmetry gives the entries that aren't listed, and all change sign in the inverted crystal.", "Each largest value is over all polarisations of the light and directions of the field. The field's sense, which isn't given, is the one that makes r positive, and its parts' signs follow that.", "A field E changes the refractive index n by −n³rE/2.", "A direction in square brackets is a lattice vector's.", "The tests that give the known error had no compound of Hg.", "The values leave out spin–orbit coupling.", "The remaining notes are on the crystal's structure and ground state.", "The gap in r²SCAN+rVV10 is typically 20 to 30% too narrow, by our tests.", "With spin–orbit coupling a gap in r²SCAN+rVV10 is usually too narrow, so it needn't be nearer the real one than the gap without."], "values": {"largest_r_pm_per_V": 7.37, "largest_n3r_pm_per_V": 116, "largest_n3r_over_the_permittivity_along_the_field_pm_per_V": 11.7, "of_the_largest_r": {"light_polarised": "along [111]", "field": "along [111]", "electrons_part_pm_per_V": 4.22, "ions_part_pm_per_V": 3.15, "clamped_permittivity_along_the_field": 9.97, "vibrations_that_give_most": [{"frequency_cm-1": 31, "part_pm_per_V": 3.59, "kinetic_energy": "48% on Te and 43% on Hg"}, {"frequency_cm-1": 118, "part_pm_per_V": -0.55, "kinetic_energy": "68% on Te and 31% on Hg"}]}, "r_pm_per_V": {"r41": -6.38}, "electrons_parts_pm_per_V": {"r41": -3.66}, "ions_parts_pm_per_V": {"r41": -2.73}, "refractive_index": 2.508}, "structure": {"cell": {"a": 6.459}, "sites": [["Mg", "3c", 0, 0.5, 0.5], ["Hg", "1a", 0, 0, 0], ["Te", "4e", 0.2538, 0.2538, 0.2538]], "relaxed_in": "r²SCAN+rVV10", "starting_structure": "a calculated one, made by putting other elements into a structure from the Materials Project or the Crystallography Open Database and relaxing it with the learned potential PET-OMat"}, "ground_state": {"method": "r²SCAN+rVV10", "program": "dft", "energy_above_hull_meV_per_atom": 10, "magnetic_order": "none"}, "notes_on_the_results": {"notes": ["The electrons' response keeps r²SCAN's own gap, which is about 1.6 eV on its k-mesh, though a mesh can miss the band edges. The cell is clamped, as above its acoustic resonances, so the part that a piezoelectric strain adds is left out.", "The product n³r is largest for about the same light and field as r.", "The ratio of n³r to the clamped permittivity along the field is largest for about the same light and field as r."]}, "run_times": {"this_property": ["r²SCAN DFPT Raman tensors and χ⁽²⁾ with their ground state (8 atoms, 4×4×4 k-mesh, 7×7×7 k-mesh for the density and further k-points of its own for the field's response): 72 s on 16 vCPUs (AMD EPYC).", "r²SCAN+rVV10 finite-difference Γ-point phonons with their ground state (8 atoms, 54 k-points): 21 s on 16 vCPUs (AMD EPYC).", "r²SCAN DFPT permittivity and Born charges with their ground state (8 atoms, 54 k-points, 54-point k-mesh for the density and further k-points of its own for the field's response): 50 s on 4 vCPUs (AMD EPYC).", "Together these used 28 vCPU-minutes."]}}